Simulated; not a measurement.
{"formula": "KSnPS4", "space_group": "P2_1/c", "property": "point defect", "of": {"defect": "interstitial S"}, "method": {"name": "HSE06 supercell at one k-point, with the atoms held where r²SCAN left them after a search in PBEsol, and corrected for its size", "program": "VASP 6.6.1, with our DFT code for the band gap and the permittivities, and pydefect 0.10.1 for the correction", "known_error": "This sort of defect wasn't checked systematically, but donors' levels deeper than 0.1 eV were 0.3 eV from measured ones on average, and anion vacancies' 0.5 eV."}, "notes": ["Charges from +2 to −2 were calculated, in a supercell of 56 atoms whose images lie 11.1 Å apart. There, at one mean-value k-point, away from Γ, VASP relaxed 16 defect structures with PBEsol, and then, with r²SCAN, the best at each charge that the defect held. A relaxation stops, often at its first step in the second functional, once it is predicted to gain under 4 meV more in the first or 8 meV in the second, and that gain is counted. One that runs out of steps may have up to 50 meV left. The size correction (after Kumagai and Oba) uses a static permittivity of 7 to 31 by axis.", "Only its likeliest places were calculated, so a lower one may have been missed. Only the nearest neighbours are listed, so longer bonds may be left out.", "The remaining notes are on the crystal's structure and ground state.", "The gap in r²SCAN is typically 20 to 30% too narrow, by our tests."], "caution": "Some of these results are doubtful; see the notes after them.", "structure": {"cell": {"a": 6.928, "b": 12.227, "c": 11.417, "beta": 128.96}, "sites": [["K", "4e", 0.1074, 0.1049, 0.3716], ["Sn", "4e", 0.299, 0.6285, 0.6148], ["P", "4e", 0.3437, 0.1621, 0.1336], ["S", "4e", 0.1293, 0.2354, 0.6458], ["S", "4e", 0.127, 0.0833, 0.9276], ["S", "4e", 0.3886, 0.75, 0.8494], ["S", "4e", 0.4911, 0.5466, 0.1963]], "relaxed_in": "r²SCAN", "starting_structure": "a measured one from the Crystallography Open Database"}, "values": {"host_band_gap_eV": 2.56, "stable_charges": null, "transition_levels": [{"charges": "+2/0", "above_valence_band_eV": null, "below_conduction_band_eV": null}, {"charges": "0/-2", "above_valence_band_eV": 1.93, "below_conduction_band_eV": 0.63}]}, "ground_state": {"method": "r²SCAN", "program": "our DFT code", "energy_above_hull_meV_per_atom": 0, "magnetic_order": "none"}, "notes_on_the_results": {"notes": ["VASP then ran HSE06 on six of the defect's structures and on the perfect cell, with the atoms held. Those are the states that were stable in r²SCAN or might become so, and the hybrid hasn't tested any other charge. The valence-band top is the perfect cell's highest level, moved by r²SCAN's step from its k-point to the true top, and the gap of 2.6 eV is HSE06's by our DFT code. These values leave out spin–orbit coupling, which narrows the ground state's gap by 0.02 eV.", "The study in r²SCAN has these doubts. At a charge of +2, but for the move of the valence-band top to HSE06's, holes are bound hardly more deeply than in the perfect crystal, if at all, and may lie on the host. So that charge isn't counted. Whether a charge more positive than 0 is stable isn't known, since that turns on an energy that this method can't give. The hybrid ran only on its structures, so a level beside a charge of +2 isn't settled here either.", "As the Fermi level rises through the gap, the defect's charge seems to go from +2 to 0, then −2. (+2/0) isn't settled, and came out 0.39 eV above the valence-band top and 2.17 eV below the conduction-band bottom. It takes more than one electron at once (negative U), and there the charge +1 lies 0.12 eV higher. (0/−2) lies 1.93 eV above the valence-band top and 0.63 eV below the conduction-band bottom. It takes more than one electron at once (negative U), and there the charge −1 lies 0.56 eV higher.", "Counting from the valence-band top, the study from r²SCAN's energies, in the same gap, has (+2/0) at 0.40 eV; (0/−2) at 1.85 eV. Not all of that study's levels are settled.", "At a charge of −2, it has 1 P at 2.29 Å, 2 Sn at 2.69 Å and 1 K at 3.20 Å. At a charge of 0, it has 1 S at 2.03 Å, and one S atom has moved 0.9 Å away from it. At a charge of +2, it has 1 S at 2.04 Å, and one S atom has moved 0.7 Å towards it.", "At a charge of +2 and −2 at least one starting structure didn't settle, or rearranged the whole cell, and is left out.", "HSE06 often makes so wide a gap too narrow, by a few tenths of an eV or, in the widest, by over 2 eV, so levels may lie further from one edge or both than is given, and one just inside the true gap may be missed.", "The remaining notes are on the crystal's structure and ground state.", "Its volume ends 8% larger than in the measured structure from which it began, which is beyond the usual error."]}, "run_times": {"this_property": ["Our DFT code, r²SCAN single point (28 atoms, 12 k-points): 18 s on 4 vCPUs (Intel Xeon 6975P-C).", "Our DFT code, HSE06 single point with band energies (28 atoms, 12 k-points, bands at 1 k-point): 3.4 min on 32 vCPUs (Intel Xeon).", "Our DFT code, r²SCAN single point with band energies (28 atoms, 45 k-points, bands at 4 k-points): 25 s on 4 vCPUs (AMD EPYC 9R45).", "Our DFT code, r²SCAN DFPT Γ-point phonons, permittivity and Born charges with their ground state (28 atoms, 24 k-points, further k-points of its own for the field's response): 8 s on one H100 GPU.", "Our DFT code, r²SCAN DFPT Γ-point phonons with their ground state (28 atoms, 84 k-points): 4.1 min on 16 vCPUs (AMD EPYC).", "pydefect, finite-size charge corrections, 33 runs: 2 to 7 s each on 4 vCPUs, summing to 1.7 min.", "Its runs, timed or not, include those on the perfect crystal, and the semilocal search for the defect's structures."]}}